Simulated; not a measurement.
{"material": "amorphous SiO₂/largely crystalline HfO₂ with an oxide layer of 75% Y and 25% Mg", "family": "dipole layers between amorphous silica and largely crystalline hafnia", "design": {"dopant": "Mg", "codopant": "Y", "share": 75}, "added_cations_1e14_per_cm2": {"Mg": 1.81, "Y": 5.44}, "method": "Learned potentials made this structure. NEP89 quenched the two films, and PET-MAD relaxed them, and then, with every mass set to 25 u, melted the middle of the stack at 5000 K, held it at 3200 K for 4.5 ps, cooled it to 1400 K in 9 ps and then to 100 K, and relaxed it. r²SCAN at 500 eV (PAW, Γ point, dipole correction) then relaxed it for up to 12 steps, towards 0.12 eV/Å. Atoms tagged 0 stayed where the potentials put them, and those tagged 2 moved as one body. The undoped stacks' and crystalline oxides' values were calculated beforehand in the DFT code, with the same PAW files. A threshold shift is the vacuum step of a blank, which is the same stack with a layer of HfO₂, less this stack's.", "check_against_measurements": "This method missed its check: for six elements, differences between mean shifts were 0.32 V off, where 0.25 was allowed and predicting no change gives 0.44. That supports a large change's direction, and not its size. The other quantities are unchecked. Measured with Y alone, in other stacks: −0.14 V for 0.1 nm of its oxide, and −0.22 V for 0.7 nm (Zheng et al., IEEE Transactions on Electron Devices, 2022).", "limits": "There is no silicon channel, gate metal or fixed charge, and the layer was put at the interface by hand. The potentials have no explicit long-range electrostatics. PET-MAD's energies favour large dipoles more than r²SCAN's do, so it probably exaggerates differences between layers. The slab's free faces can set its gap. The melt's height is fixed by an assumed volume for each oxide, which the added thickness mostly repeats.", "note": "This is one small glass. Its step scatters from glass to glass by 0.6 to 1.2 V, depending on the layer, so only the mean of many is a prediction. A state's shares are as the DFT code divides it among the atoms, and another division would give other shares.", "zero_of_the_shifts": "The blank only adds HfO₂ to HfO₂, which should shift nothing, yet its vacuum step lies 0.26 ± 0.05 V from that of the stack with no layer, for an unknown cause. So the zero of these shifts is unsure by about that much, and those from the blank were mostly more negative than the measured ones.", "threshold_shift_of_all_cells_V": {"mean": -0.417, "standard_error": 0.074, "cells": 127, "mean_from_the_stack_with_no_layer": -0.151}, "r2SCAN": {"vacuum_step_hafnia_less_silica_eV": -1.013, "slab_gap_eV": 4.246, "highest_filled_state_shares": {"Si": 0.0, "O": 0.96, "Hf": 0.04, "Mg": 0.0, "Y": 0.0}, "lowest_empty_state_shares": {"Si": 0.02, "O": 0.53, "Hf": 0.31, "Mg": 0.01, "Y": 0.13}, "threshold_shift_V": -1.008, "largest_force_left_eV_per_angstrom": 0.065, "dopants": {"Mg": {"effective_coordination_number": 4.79, "oxygen_bond_angstrom": 2.095, "share_of_its_oxygens_on_Si": 0.0, "share_of_its_oxygens_on_Hf": 0.88}, "Y": {"effective_coordination_number": 4.82, "oxygen_bond_angstrom": 2.247, "share_of_its_oxygens_on_Si": 0.36, "share_of_its_oxygens_on_Hf": 0.64}}, "Si_O_Si_bridges": 42, "oxygens_on_one_Si": 12, "O_O_bonds": 0}, "structure_from_the_learned_potentials": {"cell_angstrom": [10.5, 10.5, 29.0], "elements": "Si O O Si O O Si O O O O O O O O O O O Si Si O Si O O O O Si Si O O Si O O Si Si O Si O Si Si O O O O Si Si O O O O O O O Si Si O O O Si Si Si O O Si O O O Si O O O Si O Hf Hf O Hf O O O Hf O O Hf O O O O O O Hf Hf Hf O O O O Hf O Hf Hf O O Hf Hf O O Hf O Hf Hf O Hf O Hf O Hf O O O O O Hf O O Hf O O O Hf O O O O O O O O O O O Hf O Hf Mg Y O Y O Y O Y Y O O Mg O O O O O O Y", "tags": "1101100101110010011011110110010001000101000001111001001000110110100010101112221221122122211212112222111212211222211211112211221211212112212211121111111111111111111", "positions_angstrom": [[3.226, 0.864, 11.166], [3.469, 6.666, 9.914], [6.627, 9.704, 5.511], [9.515, 1.075, 11.126], [7.59, 6.588, 12.185], [6.718, 4.893, 7.704], [4.509, 2.993, 8.418], [5.872, 2.948, 9.288], [7.6, 8.615, 7.802], [1.044, 9.467, 14.111], [5.398, 5.46, 11.371], [6.906, 9.335, 10.506], [5.556, 5.339, 5.367], [1.045, 4.351, 6.028], [3.836, 10.209, 10.149], [8.348, 3.036, 8.368], [1.243, 9.675, 5.642], [7.644, 4.607, 10.304], [1.339, 5.144, 12.086], [0.204, 8.68, 6.418], [4.258, 7.816, 12.101], [4.919, 1.19, 13.576], [9.664, 0.021, 9.913], [10.462, 0.621, 12.358], [4.457, 6.346, 7.487], [8.785, 2.899, 13.912], [4.082, 6.377, 11.388], [7.862, 9.688, 6.587], [9.864, 2.401, 6.331], [1.261, 4.459, 10.617], [4.021, 10.445, 8.527], [7.293, 3.114, 5.919], [2.915, 6.08, 5.394], [1.012, 2.982, 9.994], [3.371, 5.82, 8.55], [4.822, 3.277, 6.838], [7.117, 3.914, 8.948], [8.09, 1.262, 11.904], [1.555, 5.878, 6.284], [6.903, 5.901, 10.896], [3.652, 4.265, 8.967], [3.831, 10.454, 5.407], [1.917, 5.953, 7.865], [3.85, 1.557, 8.617], [6.113, 4.17, 6.366], [1.181, 0.392, 13.348], [6.725, 6.942, 9.682], [2.883, 5.728, 12.278], [3.829, 1.442, 14.762], [1.891, 1.73, 6.26], [5.171, 9.845, 7.546], [2.162, 1.927, 10.556], [8.015, 0.734, 7.076], [0.844, 2.901, 6.764], [7.903, 1.591, 13.526], [9.223, 9.119, 5.909], [2.683, 10.059, 7.692], [0.941, 3.118, 8.378], [10.34, 9.036, 9.587], [7.554, 8.34, 9.428], [2.395, 0.167, 6.205], [0.457, 6.437, 12.395], [6.326, 1.965, 13.761], [8.362, 2.306, 6.897], [1.055, 8.779, 10.584], [4.749, 7.971, 5.488], [0.517, 7.113, 6.026], [4.431, 6.442, 5.873], [9.11, 8.002, 9.816], [0.293, 8.938, 8.025], [10.091, 2.485, 10.586], [5.069, 9.499, 5.946], [7.644, 10.459, 19.327], [0.002, 3.479, 14.633], [9.126, 9.107, 19.372], [3.751, 9.189, 21.813], [4.869, 7.441, 22.102], [6.234, 0.438, 23.574], [7.673, 7.685, 19.57], [3.75, 5.694, 21.814], [4.866, 0.44, 22.1], [3.514, 0.543, 17.408], [9.478, 7.768, 15.055], [7.532, 9.183, 23.203], [3.751, 2.192, 21.812], [5.893, 8.88, 17.404], [9.002, 5.687, 21.814], [6.278, 2.184, 21.616], [8.676, 0.434, 23.625], [9.667, 3.885, 20.025], [5.309, 5.611, 19.446], [2.284, 9.188, 23.207], [8.806, 5.809, 19.455], [3.427, 3.942, 23.626], [7.193, 4.628, 19.32], [4.969, 7.53, 19.991], [8.676, 3.932, 23.624], [4.866, 3.942, 22.1], [8.681, 7.436, 23.631], [7.529, 2.183, 23.2], [10.119, 6.686, 16.609], [3.714, 3.273, 16.987], [4.211, 7.388, 15.708], [2.281, 2.19, 23.202], [8.182, 6.41, 14.142], [0.985, 3.94, 23.576], [9.003, 9.183, 21.813], [5.98, 9.218, 19.37], [4.653, 3.773, 19.958], [10.12, 7.435, 22.105], [10.116, 3.935, 22.101], [1.032, 9.179, 21.623], [7.531, 5.684, 23.203], [3.236, 5.787, 18.827], [2.483, 1.87, 16.209], [3.433, 7.442, 23.633], [1.679, 6.952, 19.054], [5.52, 5.646, 17.482], [6.241, 2.506, 17.994], [1.177, 3.99, 13.198], [6.28, 9.182, 21.619], [6.239, 7.436, 23.576], [4.447, 2.201, 18.655], [0.224, 5.439, 18.402], [6.235, 3.938, 23.574], [2.281, 5.69, 23.206], [4.89, 0.443, 19.812], [1.028, 2.184, 21.618], [8.44, 6.051, 17.492], [1.583, 0.151, 18.702], [6.279, 5.685, 21.618], [9.784, 8.667, 17.547], [1.029, 5.684, 21.62], [0.933, 0.446, 16.878], [10.359, 0.243, 19.782], [3.427, 0.441, 23.624], [9.001, 2.183, 21.81], [6.893, 7.878, 14.453], [0.99, 7.435, 23.581], [0.985, 0.44, 23.575], [5.186, 10.095, 13.796], [0.334, 3.387, 18.382], [10.243, 7.396, 19.984], [10.117, 0.434, 22.101], [7.098, 4.386, 17.102], [6.247, 8.703, 12.487], [1.134, 1.576, 14.469], [7.826, 2.314, 19.516], [4.403, 1.556, 12.054], [9.853, 9.853, 15.608], [1.97, 2.174, 18.766], [4.476, 9.477, 15.923], [3.44, 5.585, 16.648], [2.241, 8.812, 18.949], [8.373, 0.363, 14.458], [6.166, 7.048, 16.182], [7.066, 5.349, 15.299], [2.461, 0.039, 12.38], [1.605, 6.928, 16.997], [9.151, 2.707, 17.746], [1.094, 3.46, 16.39], [9.869, 5.287, 15.141], [1.857, 8.116, 12.358]]}, "structure_after_r2SCAN": {"cell_angstrom": [10.5, 10.5, 29.0], "elements": "Si O O Si O O Si O O O O O O O O O O O Si Si O Si O O O O Si Si O O Si O O Si Si O Si O Si Si O O O O Si Si O O O O O O O Si Si O O O Si Si Si O O Si O O O Si O O O Si O Hf Hf O Hf O O O Hf O O Hf O O O O O O Hf Hf Hf O O O O Hf O Hf Hf O O Hf Hf O O Hf O Hf Hf O Hf O Hf O Hf O O O O O Hf O O Hf O O O Hf O O O O O O O O O O O Hf O Hf Mg Y O Y O Y O Y Y O O Mg O O O O O O Y", "tags": "1101100101110010011011110110010001000101000001111001001000110110100010101112221221122122211212112222111212211222211211112211221211212112212211121111111111111111111", "positions_angstrom": [[3.236, 0.879, 11.112], [3.464, 6.691, 9.895], [6.627, 9.704, 5.511], [9.514, 1.056, 11.079], [7.594, 6.639, 12.086], [6.718, 4.893, 7.704], [4.509, 2.993, 8.418], [5.873, 2.947, 9.281], [7.6, 8.615, 7.802], [1.092, 9.475, 14.05], [5.373, 5.479, 11.348], [6.92, 9.347, 10.463], [5.556, 5.339, 5.367], [1.045, 4.351, 6.028], [3.834, 10.189, 10.131], [8.348, 3.036, 8.368], [1.243, 9.675, 5.642], [7.63, 4.621, 10.297], [1.314, 5.148, 12.044], [0.204, 8.68, 6.418], [4.255, 7.844, 12.088], [4.948, 1.254, 13.453], [9.658, 0.008, 9.862], [10.455, 0.557, 12.3], [4.457, 6.346, 7.487], [8.839, 2.847, 13.837], [4.069, 6.414, 11.373], [7.862, 9.688, 6.587], [9.864, 2.401, 6.331], [1.247, 4.479, 10.57], [4.021, 10.445, 8.527], [7.293, 3.114, 5.919], [2.915, 6.08, 5.394], [1.004, 2.986, 9.985], [3.371, 5.82, 8.55], [4.822, 3.277, 6.838], [7.117, 3.914, 8.948], [8.083, 1.242, 11.833], [1.555, 5.878, 6.284], [6.868, 5.92, 10.847], [3.652, 4.265, 8.967], [3.831, 10.454, 5.407], [1.917, 5.953, 7.865], [3.85, 1.557, 8.617], [6.113, 4.17, 6.366], [1.197, 0.395, 13.272], [6.685, 6.951, 9.629], [2.844, 5.776, 12.242], [3.829, 1.555, 14.577], [1.891, 1.73, 6.26], [5.171, 9.845, 7.546], [2.152, 1.935, 10.53], [8.015, 0.734, 7.076], [0.844, 2.901, 6.764], [7.906, 1.583, 13.449], [9.223, 9.119, 5.909], [2.683, 10.059, 7.692], [0.941, 3.118, 8.378], [10.33, 9.018, 9.578], [7.556, 8.329, 9.41], [2.395, 0.167, 6.205], [0.409, 6.422, 12.368], [6.347, 2.033, 13.66], [8.362, 2.306, 6.897], [1.044, 8.774, 10.574], [4.749, 7.971, 5.488], [0.517, 7.113, 6.026], [4.431, 6.442, 5.873], [9.106, 7.974, 9.801], [0.293, 8.938, 8.025], [10.09, 2.48, 10.579], [5.069, 9.499, 5.946], [7.766, 10.431, 19.119], [0.031, 3.466, 14.569], [9.245, 9.09, 19.212], [3.892, 9.154, 21.602], [5.009, 7.406, 21.89], [6.374, 0.403, 23.363], [7.798, 7.664, 19.41], [3.89, 5.659, 21.602], [5.007, 0.405, 21.888], [3.623, 0.516, 17.222], [9.562, 7.795, 14.888], [7.672, 9.148, 22.991], [3.892, 2.157, 21.6], [5.996, 8.822, 17.232], [9.142, 5.652, 21.602], [6.418, 2.149, 21.404], [8.816, 0.399, 23.413], [9.758, 3.839, 19.824], [5.382, 5.572, 19.235], [2.424, 9.153, 22.995], [8.876, 5.792, 19.256], [3.568, 3.907, 23.414], [7.288, 4.593, 19.085], [5.084, 7.493, 19.782], [8.816, 3.897, 23.412], [5.006, 3.908, 21.888], [8.821, 7.401, 23.419], [7.669, 2.148, 22.989], [10.197, 6.695, 16.434], [3.835, 3.244, 16.83], [4.279, 7.364, 15.539], [2.421, 2.155, 22.99], [8.26, 6.438, 13.998], [1.125, 3.905, 23.364], [9.143, 9.148, 21.602], [6.106, 9.178, 19.184], [4.771, 3.728, 19.753], [10.26, 7.4, 21.894], [10.256, 3.9, 21.889], [1.172, 9.144, 21.411], [7.672, 5.649, 22.991], [3.321, 5.738, 18.636], [2.555, 1.871, 16.083], [3.573, 7.407, 23.421], [1.767, 6.906, 18.839], [5.586, 5.604, 17.281], [6.37, 2.448, 17.792], [1.198, 3.965, 13.124], [6.42, 9.147, 21.407], [6.38, 7.401, 23.364], [4.582, 2.166, 18.458], [0.282, 5.42, 18.212], [6.375, 3.903, 23.362], [2.421, 5.656, 22.994], [5.002, 0.392, 19.612], [1.168, 2.149, 21.406], [8.502, 6.082, 17.305], [1.722, 0.112, 18.535], [6.419, 5.65, 21.406], [9.871, 8.642, 17.383], [1.169, 5.649, 21.408], [1.022, 0.41, 16.744], [10.486, 0.218, 19.6], [3.567, 0.406, 23.413], [9.141, 2.148, 21.598], [6.968, 7.907, 14.354], [1.13, 7.4, 23.369], [1.126, 0.405, 23.364], [5.212, 10.163, 13.699], [0.449, 3.368, 18.219], [10.362, 7.367, 19.783], [10.257, 0.399, 21.889], [7.158, 4.371, 16.897], [6.27, 8.743, 12.434], [1.13, 1.576, 14.381], [7.957, 2.273, 19.306], [4.444, 1.593, 11.927], [9.862, 9.87, 15.496], [2.087, 2.152, 18.551], [4.567, 9.438, 15.785], [3.513, 5.537, 16.439], [2.346, 8.755, 18.71], [8.311, 0.324, 14.363], [6.244, 7.024, 16.029], [7.142, 5.347, 15.109], [2.49, 0.062, 12.33], [1.687, 6.863, 16.792], [9.308, 2.662, 17.516], [1.226, 3.509, 16.253], [9.906, 5.288, 14.991], [1.827, 8.102, 12.348]]}, "run_times": ["melt and quench of 2 cells with the learned potential PET-MAD, 64 runs (163 atoms): 2,088 to 6,359 s each on 4 vCPUs (AMD EPYC, Intel Xeon).", "r²SCAN relaxation, 127 runs (163 atoms): 118 to 863 s each on 16 vCPUs (AMD EPYC, Intel Xeon).", "HSE06 single point, 4 runs (163 atoms): 732 to 803 s each on 16 vCPUs (AMD EPYC, Intel Xeon)."]}